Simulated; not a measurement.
{"formula": "AgCr2S4", "space_group": "Fd-3m", "property": "lattice thermal conductivity", "of": {"temperature_K": 600}, "method": {"name": "the phonons' Boltzmann equation with three-phonon, four-phonon and isotope scattering but none by electrons or spins, and wave-like tunnelling between branches, on forces from r²SCAN", "program": "The DFT code, phono3py 4.13 and FourPhonon 1.3, with our own scripts for the force constants", "known_error": "In our test on six metals, against the lattice's part in published calculations that have the electrons' scattering, three came within 15% and three were about 2 to 4 times too high, and four carbides and nitrides that we checked for their high values were 4 to 9 times too high."}, "notes": ["The crystal is taken as perfectly ordered, and any mixing of its elements on one kind of site, as in a solid solution, would usually lower the conductivity, and greatly if their masses differ widely.", "The conductivity is a mean over directions, for the perfect lattice as it is at 0 K, whether or not that survives to this temperature.", "The force constants were fitted to the forces in 44 randomly displaced supercells, without the long-range forces of Born charges, which need a gap.", "The forces are those of the ferromagnetic state that was calculated, at 0 K. Heat that the spins carry is left out, and so is their scattering of phonons. That scattering would lower the lattice's part, above all where the spins are disordered.", "In r²SCAN the crystal has no gap, or one of under 0.1 eV. Heat that electrons carry, which is most of a good metal's, is left out, and so is their scattering of phonons. In our test, InAs, InSb and black phosphorus, whose calculated gaps are under 0.1 eV, came within 13% of their measured conductivities. Cu, TiC and θ-TaN came within 15% of the lattice's part in published calculations that have that scattering, but W was 4 times as high. Al was about 2 to 3.5 times as high as published even without it. TiN, HfN, TaC and NbC, which were checked for their high values, were 4 to 9 times as high as published lattice parts.", "The strongest bonds set the cubic forces' share, which says little of a loosely held atom.", "The carriers' medians are weighted by the heat that each mode carries, and that of the free path needn't be the product of the other two. These medians follow whichever modes still carry the heat, so more scattering can raise them.", "Branches are counted from the lowest at each wavevector.", "The phonons' mesh has 729 wavevectors, and a listed mode's share of the heat is that of all its equivalent wavevectors together. The modes nearest Γ also stand for the longer waves that the mesh misses, so their shares, and those of the lowest frequencies, depend on the mesh. The four-phonon rates are sampled at random, so the lifetime and share of a mode that is scattered mostly that way can be far off.", "Tunnelling between branches is in the conductivity, and is left out of the shares of the heat and of the medians.", "The heat capacity and the diffusivity too are the vibrations' alone.", "The supercells' electrons are smeared by 0.2 eV, which weakens any anomaly that comes from the Fermi surface.", "Wavevectors q are in the reciprocal axes of the conventional cell.", "The remaining notes are on the crystal's structure and ground state.", "Without a U, r²SCAN can turn an insulating sulfide or selenide with moments into a metal, as r²SCAN did GaV₄S₈ in our tests, though most such metals had no gap in HSE06 either.", "r²SCAN can give a metal moments that are too large, or that the real one lacks, and can choose the wrong order."], "caution": "Some of these results are doubtful; see the notes after them.", "structure": {"origin_choice": 2, "cell": {"a": 10.142}, "sites": [["Ag", "8a", 0.125, 0.125, 0.125], ["Cr", "16d", 0.5, 0.5, 0.5], ["S", "32e", 0.2641, 0.2641, 0.2641]], "relaxed_in": "r²SCAN", "starting_structure": "a calculated one from the Materials Project"}, "values": {"conductivity_W_per_m_K": 3.4, "isotopically_pure_conductivity_W_per_m_K": 3.4, "conductivity_in_100_nm_grains_W_per_m_K": 2.3, "frequency_below_which_heat_is_carried_in_100_nm_grains_cm-1": {"50%": 55, "90%": 158}, "percent_of_heat_by_the_lowest_three_branches_in_100_nm_grains": 65, "lattice_thermal_diffusivity_mm2_per_s": 1.6, "isochoric_heat_capacity_MJ_per_m3_K": 2.16, "heat_carriers": {"median_free_path_nm": 30, "median_speed_km_per_s": 2.2, "median_lifetime_ps": 12, "percent_of_heat_capacity_that_carries_half_the_heat": 0.84}, "frequency_below_which_heat_is_carried_cm-1": {"50%": 40, "90%": 145}, "percent_of_heat_by_frequency_cm-1": {"0 to 20": 15, "20 to 40": 34, "40 to 60": 21, "60 to 80": 7, "80 to 100": 1, "100 to 120": 3, "120 to 140": 7, "140 to 160": 6, "160 to 180": 2, "over 180": 4}, "percent_of_heat_by_branch": {"1": 24, "2": 30, "3": 22, "4": 1, "5": 0, "6": 0, "7 to 42": 23}, "modes_that_carry_the_most_heat": [{"branch": 3, "at": "q = (1/9, 1/9, 1/9)", "equivalent_wavevectors": 8, "frequency_cm-1": 34, "speed_km_per_s": 5.2, "lifetime_ps": 35, "percent_of_heat": 9.6}, {"branch": 3, "at": "q = (2/9, 0, 0)", "equivalent_wavevectors": 6, "frequency_cm-1": 36, "speed_km_per_s": 4.8, "lifetime_ps": 24, "percent_of_heat": 4.0}, {"branch": 2, "at": "q = (2/9, 0, 0)", "equivalent_wavevectors": 6, "frequency_cm-1": 19, "speed_km_per_s": 2.5, "lifetime_ps": 88, "percent_of_heat": 3.8}, {"branch": 1, "at": "q = (2/9, 0, 0)", "equivalent_wavevectors": 6, "frequency_cm-1": 19, "speed_km_per_s": 2.5, "lifetime_ps": 88, "percent_of_heat": 3.8}, {"branch": 2, "at": "q = (1/9, 1/9, 1/9)", "equivalent_wavevectors": 8, "frequency_cm-1": 14, "speed_km_per_s": 2.1, "lifetime_ps": 83, "percent_of_heat": 3.8}, {"branch": 1, "at": "q = (1/9, 1/9, 1/9)", "equivalent_wavevectors": 8, "frequency_cm-1": 14, "speed_km_per_s": 2.1, "lifetime_ps": 83, "percent_of_heat": 3.8}, {"branch": 1, "at": "q = (1/3, 1/9, 1/9)", "equivalent_wavevectors": 24, "frequency_cm-1": 28, "speed_km_per_s": 2.4, "lifetime_ps": 26, "percent_of_heat": 3.3}, {"branch": 2, "at": "q = (2/9, 2/9, 0)", "equivalent_wavevectors": 12, "frequency_cm-1": 27, "speed_km_per_s": 2.5, "lifetime_ps": 44, "percent_of_heat": 3.3}], "heat_capacity_weighted_anharmonic_linewidth_percent_of_frequency": 2.3, "cubic_forces_at_classical_thermal_displacements_percent_of_harmonic": 28, "four_phonon_percent_of_heat_carrying_phonons_scattering": 16, "tunnelling_percent_of_conductivity": 9}, "ground_state": {"method": "r²SCAN", "program": "dft", "energy_above_hull_meV_per_atom": 5, "magnetic_order": "ferromagnetic"}, "notes_on_the_results": {"notes": ["Its phonons live so long that scattering by electrons, which is left out, may well dominate. So the conductivity may be several times too high, and fall too fast with temperature.", "The conductivity would be 18% higher without four-phonon scattering, and unchanged in the relaxation-time approximation.", "Our own correction for the longest sound waves, which phono3py's mesh samples poorly, gives 13% of the conductivity.", "The grains' walls are taken to scatter every phonon. The conductivity in grains includes 0.29 W/(m K) of tunnelling, which was calculated again with the walls' scattering added to the modes' widths.", "Tunnelling isn't calculated again for the mean values without four-phonon scattering and with one isotope of each element, but is held at 0.29 W/(m K).", "By the fitted force constants, the lowest optical mode at Γ is 91 cm⁻¹, with 94% of its kinetic energy on Ag; and the lowest mode of the waves that double the cell, at L, is 48 cm⁻¹, moving the atoms mostly across the wavevector, with 36% of its kinetic energy on S, 34% on Ag and 30% on Cr. A mode can be low because its atoms are heavy, so these shares needn't show which atom is held most loosely.", "A separate calculation of its harmonic spectrum, by frozen waves, found no imaginary mode at its own wavevectors.", "The remaining notes are on the crystal's structure and ground state.", "Learned potentials relaxed some other structures of this formula and put them higher, and DFT didn't calculate them, so one may still be lower."]}, "run_times": {"this_property": ["Drawing of randomly displaced supercells: 1 s on 4 vCPUs (AMD EPYC).", "r²SCAN single point, 48 runs (spin-polarised): from 29 s (42 atoms, 24 k-points) to 3.5 min (70 atoms, 24 k-points) on 16 vCPUs, summing to 50 min.", "phono3py and FourPhonon, phonon Boltzmann transport with three-phonon scattering and randomly sampled four-phonon processes, after a fit of force constants to given forces (14 atoms, 729 three-phonon q-points): 1.7 min on 16 vCPUs (Intel Xeon).", "Together these used 14 vCPU-hours."]}}